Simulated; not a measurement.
{"formula": "Rb2NbBr5Cl", "space_group": "I4mm", "property": "magnetic ordering temperature, exchange couplings and magnons", "method": {"name": "r²SCAN+rVV10 fit to collinear orders' energies, with a classical Monte Carlo", "program": "The DFT code and UppASD 6.0.2", "known_error": "On insulators in our tests, it came within a quarter of the measured ordering temperature for 8 of 17, and was mostly too high."}, "notes": ["The couplings are from the energies of collinear orders, with the relaxed crystal held. 10 runs were made, in cells of up to 36 atoms. The k-meshes have 16 to 36 points.", "The Curie–Weiss temperature is much rougher than an ordering temperature, and can have the wrong sign where couplings compete.", "A coupling's neighbours are the number of such pairs that an atom of its first site has, on average.", "With the same couplings, quantum spins S would have mean-field and Curie–Weiss temperatures (S + 1)/S times as large as these classical ones.", "The remaining notes are on the crystal's structure and ground state.", "Without a U, the gap in r²SCAN+rVV10 of a compound with moments on an open d shell can be several times too narrow.", "r²SCAN+rVV10 can choose the wrong magnetic order, or give one to a crystal that really has none."], "caution": "Some of these results are doubtful; see the notes after them.", "structure": {"cell": {"a": 7.609, "c": 9.794}, "sites": [["Rb", "4b", 0, 0.5, 0], ["Nb", "2a", 0, 0, 0.2476], ["Br", "2a", 0, 0, 0.506], ["Br", "8c", 0.2421, 0.2421, 0.2504], ["Cl", "2a", 0, 0, 0.0059]], "relaxed_in": "r²SCAN+rVV10", "starting_structure": "a calculated one from the Alexandria database"}, "values": {"neel_temperature_K": 8.9, "mean_field_temperature_K": 22, "curie_weiss_temperature_K": -21, "model_keeps_the_order": true, "magnon_bandwidth_meV": 11, "fastest_magnon_speed_km_per_s": 9.1, "mean_spins_with_what_they_induce_μB": {"Nb": 1.0}, "chief_couplings": [{"pair": "Nb–Nb", "distance_Å": 7.28, "neighbours": 8, "spins": "half opposed", "J_meV": 0.03}, {"pair": "Nb–Nb", "distance_Å": 7.61, "neighbours": 4, "spins": "opposed", "J_meV": -1.39}]}, "ground_state": {"method": "r²SCAN+rVV10", "program": "dft", "energy_above_hull_meV_per_atom": 0, "magnetic_order": "antiferromagnetic"}, "notes_on_the_results": {"notes": ["They are fitted to E = −Σ J e·e over pairs of unit vectors, so a positive J favours parallel spins. There are 2 couplings, out to 7.6 Å, which take in those of longer bonds. The fit misses the energies by 0.02 meV per spin, where those energies span 5.7 meV per spin.", "All of one atom's couplings add up to: Nb +5.58 meV. In such a sum each counts as positive where it favours this order. In the model, parallel spins lie 5.4 meV per spin above this order, with the structure held.", "In the model this order is stable against every small turn, so no spiral, canting or other order lies lower.", "In one direction its order has next to no stiffness, since its layers or chains are hardly coupled or since couplings cancel, and a lone layer or chain of such spins never quite orders. So the Monte Carlo's figure is only an estimate: the temperature at which the order spreads across the finite sample that was simulated, or across one of its layers. Whether and where the real crystal orders would depend on its anisotropy and on quantum fluctuations, which are left out.", "The magnons are from linear spin-wave theory without anisotropy. The long waves' speed in the slowest direction couldn't be settled."]}, "run_times": {"this_property": ["r²SCAN+rVV10 single point, 8 runs (spin-polarised): from 12 s (18 atoms, 32 k-points) to 57 s (36 atoms, 16 k-points) on 16 vCPUs (Intel Xeon), summing to 4.0 min.", "r²SCAN+rVV10 single point, 2 runs (18 atoms, 36 k-points, spin-polarised): 44 to 72 s each on 4 vCPUs (Intel Xeon).", "UppASD, classical Heisenberg Monte Carlo temperature scan with the model's ground state and spin waves (2 spins and 12 couplings per cell, supercells of some thousands of spins): 54 s on 16 vCPUs (AMD EPYC).", "Together these used 85 vCPU-minutes."]}}